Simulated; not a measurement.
{"formula": "CrFeRuGe", "space_group": "F-43m", "property": "magnetic ground state among collinear orders", "method": {"name": "r²SCAN", "program": "dft", "known_error": "On metals of V to Ni other than oxides and halides in our tests, it told rightly whether a magnet has a net moment or is an antiferromagnet in 82 of 96, made strong magnets' net moments 14% too large on average, and gave moments to 13 of 22 that have no magnetic order. Its competing phases and elements may have used any of our builds. Put on one zero, their energies agreed within 0.13 meV per atom in nine of ten, but about one magnetic run in fifty ended in another state."}, "notes": ["The moments are spins alone, and a site's is that within a sphere whose radius is about 0.4 of its atom's shortest bond.", "r²SCAN puts the magnetic metals Cr, Fe and Co too low in energy beside many of their compounds, so one that has been made can seem unstable, most of all where that element is among its competing phases.", "Plain r²SCAN's moments in the antiferromagnetic metals that we tested were about right where the measured ones are large, but 1 to 2 μB too high where those are about 2 μB or less. Plain r²SCAN also gives moments, small or large, to many metals that have no magnetic order."], "caution": "Some of these results are doubtful; see the notes after them.", "values": {"magnetic_order": "antiferromagnetic", "kind_of_order_is_decided_in_this_method": true, "net_moment_μB_per_formula_unit": 0.0, "site_moments_μB": {"Cr": [2.14, -2.14], "Fe": [0.95, -0.95], "Ru": [0.1, -0.1]}, "list_of_orders": [{"order": "the ground state's order (spins opposed in 1/4 of the Cr–Fe pairs at 2.53 Å, half of the Cr–Cr pairs at 4.13 Å and 3/4 of the Cr–Fe pairs at 4.84 Å)", "energy_meV_per_magnetic_atom": -35}, {"order": "spins opposed in 3/4 of the Cr–Fe pairs at 2.53 Å, half of the Cr–Cr pairs at 4.13 Å and 1/4 of the Cr–Fe pairs at 4.84 Å", "energy_meV_per_magnetic_atom": -29}, {"order": "spins opposed in 1/4 of the Cr–Fe pairs at 2.53 Å, half of the Cr–Cr pairs at 4.13 Å and 7/12 of the Cr–Fe pairs at 4.84 Å (0.6 μB on Fe)", "energy_meV_per_magnetic_atom": -25}, {"order": "parallel spins on Cr with Fe opposed (0.4 μB on Fe)", "energy_meV_per_magnetic_atom": 0}]}, "structure": {"cell": {"a": 5.842}, "sites": [["Cr", "4a", 0, 0, 0], ["Fe", "4c", 0.25, 0.25, 0.25], ["Ru", "4d", 0.75, 0.75, 0.75], ["Ge", "4b", 0.5, 0.5, 0.5]], "relaxed_in": "r²SCAN", "starting_structure": "a calculated one from the Open Quantum Materials Database"}, "ground_state": {"method": "r²SCAN", "program": "dft", "energy_above_hull_meV_per_atom": 153}, "notes_on_the_results": {"notes": ["By their coarse meshes of k-points, the list's energies can be several meV off.", "Spins are opposed in 1/4 of the Cr–Fe pairs at 2.53 Å.", "This is the lowest state found from 16 collinear starts. The list's distances and energies, per Cr or Fe atom, are from rougher runs with fewer k-points, on the structure relaxed from parallel spins. With the two compared states relaxed and with the full k-points, this state lies 37 meV per Cr or Fe atom below the state whose large Cr spins are parallel. The list leaves out further states, from −23 up.", "In its magnetic order, a distortion shifts atoms by up to 0.02 Å, which is averaged out in the structure that is given."]}}